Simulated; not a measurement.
{"material": "amorphous Si₆₇La₂₀Zr₁₃ oxide", "nominal_atomic_percent": {"La": 6.9, "O": 65.52, "Si": 23.1, "Zr": 4.48}, "how_its_cells_were_made": "The learned potential PET-MAD-S 1.6 cooled 6 melts of about 100 atoms (starting temperature 3800 to 4200 K) at 84 to 93 K/ps, with its pressure corrected to DFT's, to 45% of their starting temperature, and then to 300 K in a few ps. VASP, in r²SCAN+rVV10 without spin, then relaxed each glass's atoms and volume at 0 K. Springs kept the hot anions from pairing. So fast a quench leaves more disorder than a real glass has, and the composition may really crystallise or unmix.", "cell": "Number 6 of 6. One cell's values scatter about the glass's.", "atoms_in_the_cell": {"La": 8, "O": 68, "Si": 24, "Zr": 4}, "structure": {"method": "A learned potential's quench, last relaxed in r²SCAN+rVV10 by our DFT code.", "cubic_cell_side_angstrom": 11.403, "positions_angstrom": {"La": [[3.8, 7.65, 3.4], [1.64, 0.93, 8.47], [1.53, 8.6, 6.58], [9.28, 2.69, 7.4], [9.6, 9.99, 8.08], [10.28, 1.37, 2.34], [4.76, 6.15, 11.04], [3.17, 1.13, 1.12]], "O": [[0.11, 8.34, 4.04], [1.03, 6.05, 8.3], [8.16, 6.14, 2.56], [8.24, 4.15, 8.95], [1.91, 2.22, 10.85], [9.41, 0.01, 0.22], [4.8, 3.23, 4.46], [5.87, 0.39, 8.28], [7.54, 9.27, 8.66], [1.88, 4.24, 6.8], [10.51, 9.71, 1.83], [3.08, 8.66, 5.05], [8.93, 4.46, 0.14], [8.38, 1.03, 3.65], [4.81, 1.02, 5.88], [8.19, 8.32, 6.09], [6.94, 5.76, 10.28], [4.83, 9.41, 8.59], [11.21, 1.45, 7.06], [4.77, 4.56, 9.26], [1.9, 10.7, 0.99], [0.48, 4.3, 0.5], [2.59, 1.73, 4.93], [5.88, 7.31, 1.63], [10.78, 6.78, 0.66], [9.62, 8.87, 10.83], [1.15, 6.31, 5.25], [1.36, 1.91, 2.5], [9.91, 3.49, 2.72], [3.52, 5.45, 5.0], [3.19, 8.92, 10.81], [2.23, 10.13, 8.25], [2.25, 6.17, 10.68], [8.3, 5.98, 7.11], [5.07, 2.02, 10.19], [6.66, 8.02, 3.93], [5.69, 5.65, 3.61], [10.68, 4.44, 7.05], [0.07, 5.94, 2.9], [5.97, 11.06, 10.99], [0.31, 10.54, 6.43], [0.52, 3.6, 9.19], [10.41, 7.9, 7.23], [7.13, 10.44, 5.0], [5.89, 2.86, 7.76], [5.88, 7.1, 8.22], [2.04, 8.04, 1.62], [5.86, 5.0, 6.16], [9.37, 0.16, 5.95], [5.96, 8.25, 10.55], [3.67, 11.23, 9.87], [9.5, 6.4, 9.82], [7.89, 9.57, 1.32], [11.15, 11.21, 9.63], [3.3, 5.65, 1.7], [2.81, 7.84, 8.69], [4.37, 1.04, 3.11], [11.37, 1.77, 4.68], [7.3, 1.43, 6.16], [1.49, 3.95, 4.18], [0.38, 7.9, 9.91], [4.19, 9.55, 1.69], [9.04, 9.11, 3.8], [10.98, 10.95, 4.05], [3.38, 2.39, 8.21], [9.88, 6.49, 5.03], [8.98, 1.08, 9.14], [10.7, 2.12, 11.03]], "Si": [[10.41, 7.44, 10.66], [2.71, 9.35, 0.91], [8.01, 0.42, 5.04], [0.63, 4.56, 7.84], [8.44, 5.17, 10.2], [2.02, 4.91, 5.35], [10.55, 9.52, 3.46], [9.25, 7.08, 6.45], [3.34, 9.52, 9.25], [7.73, 8.97, 4.71], [4.18, 1.71, 4.54], [9.34, 9.84, 0.7], [4.64, 3.0, 8.91], [6.72, 6.72, 2.89], [11.04, 0.42, 5.68], [5.2, 0.41, 9.78], [10.06, 0.78, 10.29], [11.28, 6.73, 4.28], [1.37, 2.33, 4.05], [5.03, 4.77, 4.84], [5.89, 1.4, 7.01], [0.6, 3.13, 10.79], [6.16, 8.53, 8.9], [1.66, 7.0, 9.43]], "Zr": [[9.75, 5.13, 1.8], [6.62, 5.29, 7.99], [6.02, 9.4, 0.72], [1.49, 6.01, 1.2]]}}, "density": {"method": "The volume that VASP's r²SCAN+rVV10 gave after the learned potential's quench.", "known_error": "It was 4% from the measured density (root mean square) in 45 oxide glasses and dense films.", "g_per_cm3": 3.63}, "thermal_conductivity": {"method": "Calculated by the harmonic theory of Allen and Feldman, in r²SCAN+rVV10 without spin, by our plane-wave PAW DFT code. That relaxed the cell's atoms again at its volume, to 0.003 eV/Å, and found its force constants by perturbation theory, at 500 eV and Γ. They were interpolated to 4×4×4 wavevectors, with the long-ranged forces of the Born charges. A mode's diffusivity sums its couplings to the others by the heat flux, and we gave that sum's delta function a Gaussian's standard deviation of 1.3 meV, which is four spacings of the lower half of the modes. The modes have Bose–Einstein statistics, and the structure is frozen at every temperature. Anharmonicity, the long free paths of sound waves, any electrons' heat and a film's interfaces are left out.", "known_error": "It usually reads low, and it failed its check on films. For about 55 bulk oxide glasses at room temperature, it gave a median 0.8 of the measured value, and 0.65 to 1.1 for eight in ten. About a quarter of those were measured as diffusivities, which we multiplied by our own heat capacities. For 19 oxide and nitride films the median was 0.8 too, but that range was 0.5 to 1.6, and it predicted the changes between one laboratory's films no better than assuming none. In–Zn and In–Ga–Zn oxides read 0.45 to 0.75, and no oxide of Hf or Zr could be checked. Other temperatures are nearly unchecked, and the cold values can be much lower still, as Si₃N₄'s was at 100 K.", "at_300_k_w_per_m_k": 0.66, "along_x_y_and_z_at_300_k_w_per_m_k": [0.682, 0.69, 0.608], "by_temperature_w_per_m_k": {"100 K": 0.35, "150 K": 0.468, "200 K": 0.551, "250 K": 0.613, "300 K": 0.66, "400 K": 0.726, "500 K": 0.768, "600 K": 0.796}}, "dielectric_response": {"method": "Perturbation theory in r²SCAN+rVV10 by our DFT code, on a shifted 2×2×2 mesh, with the ions' part from the harmonic modes at Γ. One soft mode can dominate that part in a cell.", "known_error": "These weren't themselves checked against measurements. In 356 oxide cells both constants were a median 2% above those of a method in VASP, whose static constant erred by about 25% against measured oxides. That one was 1.6 to 1.8 times too high for five of nine films with much La or Zr, and only 0.4 to 0.6 of the four highest measured constants, those of Nb₂O₅, SrTa₂O₆, LaLuO₃ and a bismuth borate.", "electronic_dielectric_constant": 2.86, "static_dielectric_constant": 9.02, "mean_born_charges_e": {"La": 3.95, "O": -1.92, "Si": 3.36, "Zr": 4.55}}, "run_times": ["r²SCAN+rVV10 relaxation, perturbation theory with a field and Allen–Feldman sums in our DFT code (104 atoms): 542 s on 16 vCPUs (AMD EPYC)."]}